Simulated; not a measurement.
{"material": "amorphous Ta₅₀Ti₃₀Nb₂₀ oxide", "nominal_atomic_percent": {"Nb": 5.97, "O": 70.15, "Ta": 14.93, "Ti": 8.96}, "how_its_cells_were_made": "The learned potential PET-MAD-S 1.6 cooled 6 melts of about 100 atoms (starting temperature 3700 to 4300 K) at 82 to 95 K/ps, with its pressure corrected to DFT's, to 45% of their starting temperature, and then to 300 K in a few ps. VASP, in r²SCAN+rVV10 without spin, then relaxed each glass's atoms and volume at 0 K. Springs kept the hot anions from pairing. So fast a quench leaves more disorder than a real glass has, and the composition may really crystallise or unmix.", "cell": "Number 4 of 6. One cell's values scatter about the glass's.", "atoms_in_the_cell": {"Nb": 6, "O": 73, "Ta": 16, "Ti": 9}, "structure": {"method": "A learned potential's quench, last relaxed in r²SCAN+rVV10 by our DFT code.", "cubic_cell_side_angstrom": 11.374, "positions_angstrom": {"Nb": [[0.17, 1.76, 4.54], [6.66, 8.02, 7.25], [0.72, 7.73, 9.51], [1.95, 4.49, 9.77], [1.74, 8.6, 1.04], [2.86, 0.05, 5.58]], "O": [[9.77, 9.5, 10.74], [4.47, 3.86, 2.41], [8.26, 8.02, 8.67], [2.09, 9.75, 5.88], [4.9, 4.09, 7.61], [7.99, 4.08, 5.12], [2.47, 4.59, 5.46], [0.53, 3.52, 4.14], [4.36, 8.12, 10.49], [11.09, 8.88, 8.24], [1.97, 10.32, 1.65], [0.21, 7.99, 1.75], [5.55, 10.02, 3.21], [5.88, 10.57, 9.27], [5.33, 1.46, 7.82], [5.61, 2.51, 11.28], [8.88, 7.9, 1.41], [4.74, 11.32, 5.49], [4.87, 1.15, 2.32], [10.08, 8.64, 3.72], [8.09, 10.83, 3.25], [7.42, 6.02, 7.02], [2.56, 0.93, 7.1], [6.59, 4.31, 9.5], [6.59, 7.98, 5.29], [3.78, 10.62, 11.21], [6.9, 8.61, 11.09], [8.77, 3.52, 11.29], [6.38, 11.0, 0.75], [5.99, 7.18, 2.61], [4.87, 8.64, 7.37], [1.15, 5.97, 8.82], [7.19, 1.72, 9.49], [1.25, 6.93, 5.86], [6.0, 6.93, 8.78], [2.45, 8.16, 8.25], [5.23, 5.44, 4.46], [8.16, 6.21, 10.76], [0.26, 4.28, 10.68], [2.64, 1.77, 0.78], [1.23, 9.38, 10.64], [8.89, 10.87, 8.72], [10.56, 6.99, 10.32], [3.3, 7.55, 1.63], [9.62, 2.13, 3.94], [9.21, 7.7, 6.31], [11.08, 0.03, 3.65], [0.22, 6.1, 3.55], [3.61, 5.83, 9.57], [0.15, 0.35, 0.24], [7.36, 4.36, 2.55], [8.78, 0.78, 11.26], [3.57, 3.19, 9.72], [0.13, 1.58, 6.32], [10.89, 0.97, 8.99], [1.99, 0.7, 9.59], [2.74, 4.73, 0.27], [1.85, 7.1, 11.01], [10.5, 5.12, 6.01], [6.69, 1.57, 4.23], [8.78, 6.35, 3.89], [1.34, 3.26, 8.46], [4.67, 2.83, 5.43], [7.52, 1.86, 1.89], [9.67, 10.38, 6.01], [2.02, 1.08, 4.29], [7.32, 9.79, 7.14], [3.87, 6.41, 6.84], [3.71, 8.06, 4.63], [7.46, 1.07, 6.6], [5.35, 5.66, 0.72], [10.05, 5.54, 1.29], [9.28, 4.93, 8.93]], "Ta": [[4.23, 4.67, 5.91], [8.81, 5.79, 5.66], [7.2, 0.27, 8.25], [5.29, 2.96, 9.1], [10.14, 11.31, 10.42], [9.4, 9.16, 7.49], [5.48, 9.86, 10.89], [9.65, 10.34, 4.13], [5.4, 8.33, 3.91], [7.96, 2.81, 3.66], [5.75, 5.23, 2.57], [9.89, 5.02, 10.81], [10.1, 6.96, 2.56], [2.66, 7.92, 6.3], [3.7, 6.34, 0.15], [2.07, 0.18, 0.01]], "Ti": [[4.3, 2.43, 1.25], [4.21, 7.4, 8.76], [6.46, 0.18, 2.49], [5.7, 1.44, 5.89], [7.59, 2.19, 0.03], [0.69, 5.21, 4.98], [8.61, 8.06, 11.03], [1.05, 1.51, 8.19], [7.63, 5.69, 9.03]]}}, "density": {"method": "The volume that VASP's r²SCAN+rVV10 gave after the learned potential's quench.", "known_error": "It was 4% from the measured density (root mean square) in 45 oxide glasses and dense films.", "g_per_cm3": 5.7}, "thermal_conductivity": {"method": "Calculated by the harmonic theory of Allen and Feldman, in r²SCAN+rVV10 without spin, by our plane-wave PAW DFT code. That relaxed the cell's atoms again at its volume, to 0.003 eV/Å, and found its force constants by perturbation theory, at 500 eV and Γ. They were interpolated to 4×4×4 wavevectors, with the long-ranged forces of the Born charges. A mode's diffusivity sums its couplings to the others by the heat flux, and we gave that sum's delta function a Gaussian's standard deviation of 1.1 meV, which is four spacings of the lower half of the modes. The modes have Bose–Einstein statistics, and the structure is frozen at every temperature. Anharmonicity, the long free paths of sound waves, any electrons' heat and a film's interfaces are left out.", "known_error": "It usually reads low, and it failed its check on films. For about 55 bulk oxide glasses at room temperature, it gave a median 0.8 of the measured value, and 0.65 to 1.1 for eight in ten. About a quarter of those were measured as diffusivities, which we multiplied by our own heat capacities. For 19 oxide and nitride films the median was 0.8 too, but that range was 0.5 to 1.6, and it predicted the changes between one laboratory's films no better than assuming none. In–Zn and In–Ga–Zn oxides read 0.45 to 0.75, and no oxide of Hf or Zr could be checked. Other temperatures are nearly unchecked, and the cold values can be much lower still, as Si₃N₄'s was at 100 K.", "at_300_k_w_per_m_k": 0.696, "along_x_y_and_z_at_300_k_w_per_m_k": [0.743, 0.723, 0.621], "by_temperature_w_per_m_k": {"100 K": 0.371, "150 K": 0.495, "200 K": 0.583, "250 K": 0.648, "300 K": 0.696, "400 K": 0.759, "500 K": 0.797, "600 K": 0.821}}, "dielectric_response": {"method": "Perturbation theory in r²SCAN+rVV10 by our DFT code, on a shifted 2×2×2 mesh, with the ions' part from the harmonic modes at Γ. One soft mode can dominate that part in a cell.", "known_error": "These weren't themselves checked against measurements. In 356 oxide cells both constants were a median 2% above those of a method in VASP, whose static constant erred by about 25% against measured oxides. That one was 1.6 to 1.8 times too high for five of nine films with much La or Zr, and only 0.4 to 0.6 of the four highest measured constants, those of Nb₂O₅, SrTa₂O₆, LaLuO₃ and a bismuth borate.", "electronic_dielectric_constant": 4.38, "static_dielectric_constant": 21.4, "mean_born_charges_e": {"Nb": 5.75, "O": -2.5, "Ta": 6.22, "Ti": 5.4}}, "run_times": ["r²SCAN+rVV10 relaxation, perturbation theory with a field and Allen–Feldman sums in our DFT code (104 atoms): 757 s on 16 vCPUs (AMD EPYC)."]}